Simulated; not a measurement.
{"material": "amorphous SiO₂/largely crystalline HfO₂ with an oxide layer of 50% Ge and 50% Pm", "family": "dipole layers between amorphous silica and largely crystalline hafnia", "design": {"dopant": "Pm", "codopant": "Ge", "share": 50}, "added_cations_1e14_per_cm2": {"Ge": 3.63, "Pm": 3.63}, "method": "Learned potentials made this structure. NEP89 quenched the two films, and PET-MAD relaxed them, and then, with every mass set to 25 u, melted the middle of the stack at 5000 K, held it at 3200 K for 4.5 ps, cooled it to 1400 K in 9 ps and then to 100 K, and relaxed it. r²SCAN in our DFT code at 500 eV (PAW, Γ point, dipole correction) then relaxed it for up to 12 steps, towards 0.12 eV/Å. Atoms tagged 0 stayed where the potentials put them, and those tagged 2 moved as one body. The undoped stacks' and crystalline oxides' values were calculated beforehand in our DFT code, with the same PAW files. A threshold shift is the vacuum step of a blank, which is the same stack with a layer of HfO₂, less this stack's. The learned potential is poor for open 4f shells, so it melted La in place of Pm, and only the DFT relaxation tells the two apart. There Pm is trivalent, with its 4f electrons held in the core, so their levels are left out of the gap.", "check_against_measurements": "This method missed its check: for six elements, differences between mean shifts were 0.32 V off, where 0.25 was allowed and predicting no change gives 0.44. That supports a large change's direction, and not its size. The other quantities are unchecked. No measured shift was compared for Ge. No measured shift was compared for Pm.", "limits": "There is no silicon channel, gate metal or fixed charge, and the layer was put at the interface by hand. The potentials have no explicit long-range electrostatics. PET-MAD's energies favour large dipoles more than r²SCAN's do, so it probably exaggerates differences between layers. The slab's free faces can set its gap. The melt's height is fixed by an assumed volume for each oxide, which the added thickness mostly repeats.", "note": "This is one small glass. Its step scatters from glass to glass by 0.6 to 1.2 V, depending on the layer, so only the mean of many is a prediction. A state's shares are as our DFT code divides it among the atoms, and another division would give other shares.", "caution": "Some of these results are doubtful; see the notes after them.", "zero_of_the_shifts": "The blank only adds HfO₂ to HfO₂, which should shift nothing, yet its vacuum step lies 0.26 ± 0.05 V from that of the stack with no layer, for an unknown cause. So the zero of these shifts is unsure by about that much, and those from the blank were mostly more negative than the measured ones. This layer's mean shift is negative from the blank and positive from the stack with no layer, so the calculation doesn't show which way it moves a threshold.", "threshold_shift_of_all_cells_V": {"mean": -0.233, "standard_error": 0.072, "cells": 126, "mean_from_the_stack_with_no_layer": 0.036}, "r2SCAN": {"vacuum_step_hafnia_less_silica_eV": -0.726, "slab_gap_eV": 3.572, "highest_filled_state_shares": {"O": 0.96, "Si": 0.0, "Hf": 0.04, "Ge": 0.0, "Pm": 0.0}, "lowest_empty_state_shares": {"O": 0.58, "Si": 0.02, "Hf": 0.21, "Ge": 0.15, "Pm": 0.04}, "threshold_shift_V": -0.19, "largest_force_left_eV_per_angstrom": 0.078, "dopants": {"Ge": {"effective_coordination_number": 4.12, "oxygen_bond_angstrom": 1.776, "share_of_its_oxygens_on_Si": 0.18, "share_of_its_oxygens_on_Hf": 0.82}, "Pm": {"effective_coordination_number": 4.98, "oxygen_bond_angstrom": 2.375, "share_of_its_oxygens_on_Si": 0.55, "share_of_its_oxygens_on_Hf": 0.55}}, "Si_O_Si_bridges": 40, "oxygens_on_one_Si": 16, "O_O_bonds": 0}, "structure_from_the_learned_potentials": {"cell_angstrom": [10.5, 10.5, 30.0], "elements": "O O O O O O O O O O Si O O Si O Si O Si Si Si O O Si O Si Si O O O O O O O O O Si Si Si Si O O O O Si Si Si Si O O O O O O Si O Si Si Si O Si Si O O O Si O O O O O O O O O Hf O O Hf O O O O Hf Hf O Hf Hf O O O O O O O Hf Hf Hf O O O Hf O O O O Hf O O O O O Hf Hf O O O O Hf O O O Hf Hf O O Hf Hf O O O Hf O Hf O O Hf Hf O Hf O Hf O O O Ge O O O O Ge O O O O Pm Ge O O O O Pm O O Ge Pm Pm", "tags": "1111110101100110011011001100011111101000000011001010110101000101010000002122121222221111211211111221122111122212122222112121221122222111112122111111111111111111111111", "positions_angstrom": [[0.039, 2.318, 11.429], [3.401, 6.03, 13.572], [9.397, 9.744, 13.675], [1.345, 0.449, 10.199], [10.218, 4.796, 11.104], [4.019, 9.45, 15.257], [4.453, 9.65, 7.034], [8.106, 5.092, 18.616], [8.537, 1.467, 6.585], [3.307, 3.362, 13.785], [4.908, 5.79, 14.063], [7.376, 3.233, 5.272], [0.946, 4.693, 7.274], [5.834, 5.169, 16.719], [5.742, 10.414, 10.726], [6.876, 3.673, 9.196], [5.668, 2.308, 6.797], [5.368, 8.873, 14.561], [1.392, 2.031, 10.541], [7.638, 4.477, 6.313], [7.636, 4.569, 10.285], [6.95, 2.114, 9.719], [7.037, 1.801, 6.057], [3.736, 7.984, 9.093], [2.758, 10.159, 14.446], [10.402, 10.28, 9.79], [4.227, 7.091, 6.686], [0.634, 2.072, 6.866], [2.06, 8.692, 7.167], [0.296, 6.711, 13.324], [7.339, 5.039, 16.135], [3.86, 5.797, 10.514], [9.485, 10.112, 11.066], [2.665, 2.541, 11.416], [0.708, 3.942, 13.412], [10.15, 5.696, 7.298], [10.093, 3.626, 12.304], [1.544, 3.213, 7.603], [5.978, 0.838, 9.444], [6.539, 0.26, 5.68], [0.088, 8.867, 9.0], [5.784, 6.479, 8.663], [7.687, 3.846, 7.811], [4.573, 2.698, 7.923], [5.955, 9.151, 11.681], [4.735, 6.936, 9.841], [0.469, 8.68, 7.418], [9.09, 5.178, 6.172], [5.542, 7.752, 11.009], [5.279, 3.87, 8.838], [5.169, 9.439, 13.058], [10.352, 9.984, 6.642], [3.117, 0.731, 13.301], [8.573, 10.237, 12.38], [9.738, 0.863, 8.772], [3.598, 2.176, 12.751], [5.798, 6.813, 7.055], [8.974, 5.547, 10.276], [4.536, 1.378, 8.879], [9.944, 0.983, 7.172], [3.575, 8.362, 7.504], [7.483, 9.004, 12.21], [6.461, 5.6, 6.226], [5.142, 2.207, 12.349], [6.073, 9.755, 6.897], [6.609, 9.353, 15.486], [9.519, 5.755, 8.791], [6.605, 8.215, 6.745], [3.15, 3.108, 7.262], [6.627, 10.364, 8.313], [1.504, 2.949, 9.191], [10.481, 7.232, 6.9], [4.62, 1.398, 22.91], [3.577, 0.621, 18.252], [1.117, 8.119, 24.3], [1.115, 9.373, 22.717], [9.4, 2.931, 20.022], [6.366, 5.534, 23.2], [1.201, 7.891, 19.873], [1.12, 6.648, 22.912], [6.366, 4.16, 24.67], [8.113, 9.375, 22.717], [9.867, 5.536, 23.2], [4.619, 2.867, 24.302], [1.217, 4.472, 19.166], [8.887, 9.265, 15.486], [1.76, 1.058, 17.428], [9.829, 5.595, 21.07], [8.116, 6.65, 22.91], [0.959, 9.838, 18.253], [4.477, 6.015, 19.359], [1.12, 4.122, 22.72], [6.282, 0.411, 21.018], [6.902, 2.988, 20.388], [1.149, 5.971, 20.458], [1.015, 9.984, 20.338], [1.237, 7.889, 17.572], [2.869, 1.72, 24.728], [2.866, 4.161, 24.678], [4.361, 2.514, 19.729], [8.097, 4.591, 20.498], [9.862, 1.721, 24.727], [2.869, 6.971, 24.728], [5.863, 1.359, 17.524], [5.512, 3.944, 17.742], [6.901, 10.07, 17.562], [3.019, 2.792, 17.03], [6.366, 9.411, 24.675], [8.117, 1.403, 22.901], [4.617, 6.65, 22.908], [0.195, 2.521, 17.395], [9.864, 0.285, 23.201], [4.539, 0.307, 20.031], [6.366, 6.969, 24.727], [9.867, 6.971, 24.726], [4.623, 9.374, 22.715], [4.614, 4.122, 22.719], [2.866, 0.285, 23.2], [6.364, 5.459, 21.086], [5.965, 6.718, 17.349], [1.116, 1.398, 22.917], [4.71, 4.455, 20.566], [4.618, 8.119, 24.3], [7.981, 0.61, 18.841], [2.867, 9.412, 24.669], [8.117, 2.869, 24.296], [6.839, 2.785, 13.211], [6.827, 2.54, 15.077], [8.117, 4.127, 22.714], [6.372, 1.718, 24.724], [8.116, 8.12, 24.301], [9.865, 4.163, 24.671], [6.369, 0.282, 23.199], [2.884, 10.433, 20.988], [1.768, 6.689, 15.822], [8.406, 6.571, 17.261], [8.052, 1.341, 20.605], [8.185, 8.524, 17.595], [1.117, 2.871, 24.304], [4.654, 5.173, 15.602], [2.868, 5.533, 23.204], [9.862, 9.412, 24.672], [9.828, 0.233, 21.041], [1.906, 0.44, 15.581], [4.733, 7.455, 18.459], [6.046, 4.924, 13.308], [1.31, 1.514, 19.54], [5.63, 7.259, 14.326], [8.388, 0.456, 16.371], [0.399, 2.952, 19.132], [8.61, 3.851, 12.901], [1.994, 8.918, 13.731], [0.305, 8.708, 15.863], [8.61, 7.243, 15.325], [2.114, 4.348, 15.352], [1.058, 7.665, 14.52], [8.603, 6.826, 11.104], [3.204, 7.832, 17.798], [7.862, 1.145, 12.609], [5.425, 9.068, 18.902], [8.15, 6.383, 13.231], [10.303, 6.572, 17.842], [2.907, 5.299, 21.142], [4.483, 2.386, 17.91], [2.162, 5.336, 11.838], [7.932, 2.696, 16.984]]}, "structure_after_r2SCAN": {"cell_angstrom": [10.5, 10.5, 30.0], "elements": "O O O O O O O O O O Si O O Si O Si O Si Si Si O O Si O Si Si O O O O O O O O O Si Si Si Si O O O O Si Si Si Si O O O O O O Si O Si Si Si O Si Si O O O Si O O O O O O O O O Hf O O Hf O O O O Hf Hf O Hf Hf O O O O O O O Hf Hf Hf O O O Hf O O O O Hf O O O O O Hf Hf O O O O Hf O O O Hf Hf O O Hf Hf O O O Hf O Hf O O Hf Hf O Hf O Hf O O O Ge O O O O Ge O O O O Pm Ge O O O O Pm O O Ge Pm Pm", "tags": "1111110101100110011011001100011111101000000011001010110101000101010000002122121222221111211211111221122111122212122222112121221122222111112122111111111111111111111111", "positions_angstrom": [[0.087, 2.355, 11.488], [3.443, 6.072, 13.572], [9.396, 9.785, 13.687], [1.346, 0.469, 10.211], [10.318, 4.821, 11.097], [4.041, 9.487, 15.257], [4.453, 9.65, 7.034], [8.07, 5.123, 18.625], [8.537, 1.467, 6.585], [3.394, 3.46, 13.707], [4.959, 5.829, 14.046], [7.376, 3.233, 5.272], [0.946, 4.693, 7.274], [5.843, 5.188, 16.727], [5.757, 10.409, 10.722], [6.876, 3.673, 9.196], [5.668, 2.308, 6.797], [5.378, 8.904, 14.545], [1.409, 2.053, 10.554], [7.638, 4.477, 6.313], [7.691, 4.524, 10.291], [6.951, 2.113, 9.707], [7.037, 1.801, 6.057], [3.736, 7.984, 9.093], [2.779, 10.211, 14.462], [10.414, 10.286, 9.788], [4.227, 7.091, 6.686], [0.634, 2.072, 6.866], [2.06, 8.692, 7.167], [0.336, 6.763, 13.273], [7.35, 5.034, 16.158], [3.827, 5.808, 10.52], [9.506, 10.099, 11.068], [2.702, 2.558, 11.401], [0.797, 4.02, 13.442], [10.15, 5.696, 7.298], [10.179, 3.693, 12.338], [1.544, 3.213, 7.603], [5.978, 0.838, 9.444], [6.539, 0.26, 5.68], [0.088, 8.867, 9.0], [5.784, 6.479, 8.663], [7.687, 3.846, 7.811], [4.573, 2.698, 7.923], [5.966, 9.142, 11.67], [4.724, 6.93, 9.842], [0.469, 8.68, 7.418], [9.09, 5.178, 6.172], [5.548, 7.744, 10.999], [5.279, 3.87, 8.838], [5.162, 9.436, 13.035], [10.352, 9.984, 6.642], [3.169, 0.8, 13.341], [8.586, 10.245, 12.372], [9.738, 0.863, 8.772], [3.655, 2.222, 12.73], [5.798, 6.813, 7.055], [9.014, 5.531, 10.297], [4.536, 1.378, 8.879], [9.944, 0.983, 7.172], [3.575, 8.362, 7.504], [7.492, 9.013, 12.215], [6.461, 5.6, 6.226], [5.201, 2.236, 12.327], [6.073, 9.755, 6.897], [6.621, 9.396, 15.459], [9.519, 5.755, 8.791], [6.605, 8.215, 6.745], [3.15, 3.108, 7.262], [6.627, 10.364, 8.313], [1.504, 2.949, 9.191], [10.481, 7.232, 6.9], [4.543, 1.402, 22.916], [3.507, 0.702, 18.234], [1.041, 8.123, 24.306], [1.038, 9.377, 22.722], [9.334, 2.961, 20.093], [6.289, 5.539, 23.205], [1.149, 7.933, 19.864], [1.043, 6.652, 22.918], [6.289, 4.164, 24.676], [8.037, 9.379, 22.723], [9.79, 5.54, 23.205], [4.542, 2.872, 24.307], [1.12, 4.502, 19.204], [8.884, 9.304, 15.493], [1.67, 1.124, 17.423], [9.753, 5.634, 21.084], [8.04, 6.655, 22.915], [0.928, 9.879, 18.232], [4.444, 6.036, 19.35], [1.043, 4.126, 22.726], [6.2, 0.437, 21.017], [6.826, 3.024, 20.398], [1.073, 6.014, 20.477], [0.942, 10.016, 20.329], [1.214, 7.925, 17.567], [2.792, 1.724, 24.733], [2.79, 4.165, 24.684], [4.306, 2.561, 19.702], [8.026, 4.628, 20.504], [9.786, 1.725, 24.733], [2.792, 6.976, 24.733], [5.799, 1.4, 17.438], [5.496, 3.946, 17.715], [6.866, 10.114, 17.535], [2.948, 2.887, 17.002], [6.29, 9.416, 24.681], [8.041, 1.407, 22.907], [4.54, 6.654, 22.914], [0.047, 2.542, 17.437], [9.788, 0.289, 23.206], [4.462, 0.355, 20.026], [6.289, 6.973, 24.732], [9.79, 6.975, 24.731], [4.546, 9.378, 22.72], [4.537, 4.127, 22.724], [2.79, 0.29, 23.205], [6.291, 5.482, 21.101], [5.94, 6.739, 17.349], [1.039, 1.402, 22.922], [4.639, 4.482, 20.581], [4.542, 8.123, 24.305], [7.883, 0.728, 18.811], [2.791, 9.416, 24.674], [8.04, 2.873, 24.302], [6.913, 2.818, 13.166], [6.904, 2.57, 15.017], [8.04, 4.131, 22.72], [6.295, 1.722, 24.73], [8.039, 8.124, 24.306], [9.789, 4.167, 24.677], [6.293, 0.287, 23.205], [2.818, 10.462, 20.979], [1.744, 6.676, 15.795], [8.392, 6.605, 17.255], [7.969, 1.37, 20.613], [8.131, 8.552, 17.591], [1.04, 2.875, 24.31], [4.684, 5.193, 15.576], [2.791, 5.537, 23.21], [9.785, 9.416, 24.678], [9.744, 0.241, 21.032], [1.912, 0.476, 15.596], [4.704, 7.483, 18.46], [6.124, 4.989, 13.296], [1.243, 1.55, 19.549], [5.675, 7.29, 14.33], [8.368, 0.49, 16.381], [0.308, 2.982, 19.163], [8.692, 3.948, 12.926], [2.009, 8.975, 13.743], [0.31, 8.733, 15.846], [8.624, 7.264, 15.311], [2.272, 4.432, 15.302], [1.072, 7.7, 14.502], [8.607, 6.774, 11.161], [3.176, 7.842, 17.78], [7.904, 1.177, 12.564], [5.361, 9.12, 18.884], [8.165, 6.361, 13.269], [10.28, 6.615, 17.845], [2.841, 5.335, 21.14], [4.417, 2.417, 17.878], [2.192, 5.365, 11.901], [7.828, 2.691, 17.008]]}, "notes_on_the_results": {"known_limit": "Where our DFT code holds a lanthanide's 4f shell in the core, it uses pslibrary's PAW files with an added f projector. That projector was set by agreement with VASP, so a repeat in VASP isn't wholly independent. "}, "run_times": ["melt and quench of 2 cells with the learned potential PET-MAD, 64 runs (166 atoms): 2,229 to 7,440 s each on 4 vCPUs (AMD EPYC, Intel Xeon).", "r²SCAN relaxation in our DFT code, 127 runs (166 atoms): 146 to 2,264 s each on 16 vCPUs (AMD EPYC, Intel Xeon).", "HSE06 single point in our DFT code, 4 runs (166 atoms): 524 to 1,050 s each on 16 vCPUs (AMD EPYC, Intel Xeon)."]}